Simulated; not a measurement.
{"formula": "Y8Ag2Zn", "space_group": "C2/m", "property": "magnetic ground state among collinear orders", "method": {"name": "r²SCAN", "program": "dft", "known_error": "On metals with no moment on V to Ni or in an f shell in our tests, it told rightly whether a magnet has a net moment or is an antiferromagnet in 4 of 7, gave moments to 7 of 18 that have no magnetic order, and made weak magnets' moments several times too large. Its competing phases and elements may have used any of our builds. Put on one zero, their energies agreed within 0.13 meV per atom in nine of ten, but about one magnetic run in fifty ended in another state."}, "notes": ["The moments are spins alone, and a site's is that within a sphere whose radius is about 0.4 of its atom's shortest bond.", "A label such as Y1 counts that element's sites, in the structure's order.", "The polarisation is averaged over about 0.1 eV."], "caution": "Some of these results are doubtful; see the notes after them.", "values": {"magnetic_order": "ferromagnetic", "kind_of_order_is_decided_in_this_method": false, "net_moment_μB_per_formula_unit": 0.68, "magnetisation_T": 0.026, "site_moments_μB": {"Y1": 0.12, "Y4": 0.05}, "spin_polarisation_at_fermi_level_percent": 8, "list_of_orders": [{"order": "parallel spins", "energy_meV_per_magnetic_atom": 0}, {"order": "no moments", "energy_meV_per_magnetic_atom": 10.7}]}, "structure": {"cell": {"a": 17.827, "b": 5.231, "c": 6.903, "beta": 107.31}, "sites": [["Y", "4i", 0.092, 0, 0.4534], ["Y", "4i", 0.1673, 0, 0.9776], ["Y", "4i", 0.3026, 0, 0.6851], ["Y", "4i", 0.4702, 0, 0.2144], ["Ag", "4i", 0.317, 0, 0.2809], ["Zn", "2a", 0, 0, 0]], "relaxed_in": "r²SCAN", "starting_structure": "a calculated one from the Alexandria database"}, "ground_state": {"method": "r²SCAN", "program": "dft", "energy_above_hull_meV_per_atom": 27}, "notes_on_the_results": {"notes": ["By their coarse meshes of k-points, the list's energies can be several meV off.", "The magnetic order is undecided, since a rougher run with opposed spins, which are slight within the atomic spheres, ended near or below parallel spins and wasn't followed up. The values are for the lowest of the other states. DFT often gives a metal weak moments that the real one lacks, so this one's may not be real.", "No state is clearly lower than this one, of those found from seven collinear starts. The list's distances and energies, per magnetic atom, are from rougher runs with fewer k-points, on the structure relaxed from parallel spins. With the two compared states relaxed and with the full k-points, the best other state lies 6.5 meV per magnetic atom higher. One rougher run, whose opposed spins are slight within the atomic spheres, ended 1.8 meV per magnetic atom below parallel spins, and isn't counted among the other states. So parallel spins may lead by less or not at all. The atoms that count as magnetic here are 1/4 of the Y."]}}